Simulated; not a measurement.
{"step": "C2H6* → 2 CH3*", "face": "η₂-CuAl(001)", "about": "Part of a network of reactions for the thermal atomic layer deposition of CuAl on itself. The slab was cut from the crystal at rev-vdW-DF2's lattice (a = 12.064, b = 4.085, c = 6.914 Å), and is 11.3 Å thick, with its lowest 70% of atoms held and Al and Cu outermost. That cell is monoclinic, with β = 124.9°. In rev-vdW-DF2 it had the lowest surface energy of 43 endings of 6 low-index faces that aren't polar, each in its smallest cell, at chemical potentials midway between those of the film's equilibria with its two neighbouring solids. In rev-vdW-DF2's tests of this slab with Cl, CO and an adatom, a finer k-mesh than the energies' moved an energy of adsorption by up to 0.02 eV (1.6%), a wider cell (where the site was the same) by 0.01 eV (1.1%), and more held layers by 0.05 eV (3.6%), where the percentages are of those energies' mean size. The film is taken to be this form of the crystal, though it may grow in another, or be amorphous.", "method": "Plane-wave PAW DFT in our DFT code. rev-vdW-DF2 made the structures and vibrations, from starts that learned potentials proposed, and r²SCAN+rVV10, optB88-vdW and RPBE are single points on those structures. optB88-vdW is close kin to rev-vdW-DF2, so their agreement shows little, and RPBE has no dispersion, so it binds large fragments too weakly. A star marks what is adsorbed. Each fragment is alone in its cell on a clean face, where a film that grows is crowded and rough. Energies are electronic, with no zero-point energy unless they say so. The slab is Al60Cu55, with its lowest 80 atoms held, in a cell of 1.23 nm² by 30 Å, with a dipole correction. Its k-mesh is 2×2 shifted for structures and 3×3 shifted for energies, which are extrapolated from a Gaussian smearing of 0.2 eV. Each energy had a search for lower electronic states. rev-vdW-DF2's also tested for a magnet, and the other methods have spin only where it found one. Wavenumbers are with the slab held still, so by the reduced mass the stretch of a bond to one of its atoms is too low, by up to about half where that atom is much the lighter. Reactants and products are each at their lowest found, and apart, from runs that aren't among those timed here. Free molecules and solids were relaxed in rev-vdW-DF2 too, in cells and meshes of their own, and each method has one cutoff for them and the slab. Atoms count as bonded within 1.22 times the sum of their covalent radii plus 0.1 Å, and hollows of different stacking aren't told apart.", "search": "The learned potential PET-MAD began 18 scans and 40 guesses with the bonds half made, and refined the lowest, which it also tried at 24 other places. Another learned potential climbed from 32 copies of the lowest tops. DFT tried 4 of the lowest paths, and a lower one may exist. Moves between sites and conformers are taken to be faster than the step. One calculator jumped between all these structures, which is the likely cause of any warning on its trajectory's energy.", "known_errors": ["Against 15 barriers of small molecules on Ru, Rh, Ir and NiAl, derived from measurements (three are those of functionals that match molecular beams, one of them RPBE), the mean absolute error was 0.41 eV (46% of the mean size) in rev-vdW-DF2, 0.50 (55%) in r²SCAN+rVV10, 0.35 (39%) in optB88-vdW and 0.16 (18%) in RPBE. On average rev-vdW-DF2 put the 7 from the gas 0.56 eV (77%) too low, the 5 splittings on the surface 0.29 eV (31%) too low and the 3 recombinations 0.28 eV (22%) too high. In rev-vdW-DF2, 29 differences between them of over 0.2 eV (0.87 on average) were 58% off, and 86% had the right sign. So rev-vdW-DF2 missed our pass mark (0.2 eV and 25%, with differences under 50% off and 85% right in sign). RPBE met it. Trends between faces are barely tested. No measured case had a halogen, a precursor or a large ligand, or was on Mo or a silicide.", "A random 162 steps were searched again on PET-MAD alone, about three times as hard and from another seed. In rev-vdW-DF2 its top was over 0.1 eV lower (about 14% of a typical barrier) in 24, and that much higher in 11. Only 10 of the lower ones were converged saddles that lead to the products, and those were at most 0.5 eV lower.", "As a test of the program alone, VASP made r²SCAN+rVV10 single points on the same structures for 1099 steps of smaller fragments without spin. Its barriers differed from our DFT code's by a mean 0.004 eV (0.6% of their mean size), and by at most 0.03."], "outcome": "The top is a saddle that was converged on DFT's forces, with a negative curvature along its mode. DFT relaxations from its two sides gave the structures before and after it. Those could stop at 0.05 eV/Å, so either may be a shelf and no true minimum.", "top_above_the_reactants_eV": {"rev-vdW-DF2": 2.29, "r²SCAN+rVV10": 2.32, "optB88-vdW": 2.25, "RPBE": 2.28, "range": "0.07 eV, 3% of their mean size (0.07 eV without RPBE)"}, "top_above_the_free_molecule_eV": {"rev-vdW-DF2": 2.07, "r²SCAN+rVV10": 2.08, "optB88-vdW": 1.97, "RPBE": 2.39, "range": "0.42 eV, 20% of their mean size (0.11 eV without RPBE)", "signs": "agree"}, "reaction_energy_eV": {"rev-vdW-DF2": -0.5, "r²SCAN+rVV10": -0.5, "optB88-vdW": -0.6, "RPBE": -0.38, "range": "0.22 eV, 44% of their mean size (0.10 eV without RPBE)", "signs": "agree"}, "rates": {"about": "By transition-state theory, at kT/h over the highest in free energy of the top and the two sides, with no tunnelling, diffusion or count of equivalent paths. Where two fragments meet, a constant is per site, and is to be multiplied by both coverages. The adsorbate's atoms vibrate harmonically on a rigid slab, with imaginary modes and those under 50 cm⁻¹ raised to that, which understates the entropy of what is loosely bound.", "°C": [200, 300, 400], "forward": {"rev-vdW-DF2_zero_point_change_to_the_top_eV": -0.17, "rev-vdW-DF2_prefactor_over_the_top_at_300_°C_per_s": "4.1e+12", "log10_rate_constant_per_s": {"rev-vdW-DF2": [-10.2, -6.1, -3.2], "r²SCAN+rVV10": [-10.5, -6.3, -3.4], "optB88-vdW": [-9.7, -5.7, -2.8], "RPBE": [-10.0, -6.0, -3.1], "range": [0.8, 0.6, 0.6], "range_without_RPBE": [0.8, 0.6, 0.6]}}, "backward": {"rev-vdW-DF2_zero_point_change_to_the_top_eV": -0.03, "rev-vdW-DF2_prefactor_over_the_top_at_300_°C_per_s": "3.0e+13", "log10_rate_constant_per_s": {"rev-vdW-DF2": [-16.0, -10.8, -7.1], "r²SCAN+rVV10": [-16.3, -11.0, -7.3], "optB88-vdW": [-16.6, -11.3, -7.5], "RPBE": [-14.5, -9.6, -6.1], "range": [2.1, 1.7, 1.4], "range_without_RPBE": [0.6, 0.5, 0.4]}}, "from_the_gas": {"about": "Of an ideal gas that is trapped at every collision, and then either leaves or takes this step, on 15 sites a nm².", "collisions_per_site_and_s_at_10_Pa": [15000.0, 13000.0, 12000.0], "log10_chance_per_collision": {"rev-vdW-DF2": [-21.9, -18.0, -15.3], "r²SCAN+rVV10": [-22.0, -18.1, -15.4], "optB88-vdW": [-20.8, -17.1, -14.5], "RPBE": [-25.2, -20.8, -17.6], "range": [4.4, 3.7, 3.1], "range_without_RPBE": [1.2, 1.0, 0.9]}}}, "in_rev-vdW-DF2": {"apart": {"C2H6*": "no bond to the slab", "CH3*": "C to 1 Al"}, "along_the_path": {"before": {"eV_against_the_top_on_the_structures_mesh": -2.27, "parting_C1–C5_Å": 1.52, "bonded": "no bond to the slab"}, "top": {"eV_against_the_top_on_the_structures_mesh": 0.0, "parting_C1–C5_Å": 2.33, "bonded": "C to 1 Al"}, "after": {"eV_against_the_top_on_the_structures_mesh": -1.81, "parting_C1–C5_Å": 3.78, "bonded": "C to 1 Cu; C to 1 Al"}}, "at_the_top": {"bonds_to_the_slab_Å": {"C5–Al(s)": [2.12]}, "own_bonds_Å": {"C1–H2": 1.09, "C1–H3": 1.09, "C1–H4": 1.09, "C5–H6": 1.09, "C5–H7": 1.09, "C5–H8": 1.09}, "bader_charge_e": -0.42, "bader_charges_e": {"C1": -0.07, "H2": 0.04, "H3": 0.03, "H4": 0.04, "C5": -0.56, "H6": 0.04, "H7": 0.03, "H8": 0.03}, "work_function_eV": {"clean": 4.09, "with_it": 3.87}, "moment_of_the_cell_μB": 0.66, "largest_move_of_a_slab_atom_Å": 0.31, "wavenumbers_cm-1": "596i 33 38 51 140 148 154 224 529 542 779 795 798 864 1330 1349 1377 1378 2967 3017 3121 3127 3178 3182", "structure_Å": "C1 0.00 0.00 4.35; H2 -0.97 -0.05 4.84; H3 0.76 -0.72 4.66; H4 0.34 0.98 4.02; C5 -0.57 -0.90 2.28; H6 -0.85 -1.77 2.88; H7 0.50 -0.70 2.18; H8 -1.23 -0.04 2.32; Al(s) -0.94 -1.54 0.29"}}, "notes": ["In RPBE the reactant lies above the free molecule at this structure, so that method's rates here mean little.", "No barrier was sought between the gas and its adsorbed state."], "run_times": ["a search for a fragment's poses with the learned potential PET-MAD (123 atoms): 284 s on 16 vCPUs (AMD EPYC).", "a search for a step's saddles with the learned potential PET-MAD (123 atoms): 1,893 s on 16 vCPUs (AMD EPYC).", "rev-vdW-DF2 search for a saddle and its ends in our DFT code, with the learned potential PET-MAD choosing the steps, 3 runs (123 atoms): 1,713 to 11,284 s each on 16 vCPUs (Intel Xeon).", "rev-vdW-DF2 relaxation of a slab in our DFT code (115 atoms): 109 s on 16 vCPUs (Intel Xeon).", "rev-vdW-DF2 single point on a slab in our DFT code, with a search for lower electronic states, 3 runs (115 to 123 atoms): 36 to 658 s each on 16 vCPUs (AMD EPYC).", "r²SCAN+rVV10 single point on a slab in our DFT code, with a search for lower electronic states (115 atoms): 228 s on 16 vCPUs (AMD EPYC).", "optB88-vdW single point on a slab in our DFT code, with a search for lower electronic states (115 atoms): 135 s on 16 vCPUs (Intel Xeon).", "RPBE single point on a slab in our DFT code, with a search for lower electronic states (115 atoms): 85 s on 16 vCPUs (AMD EPYC).", "searches for saddles and their ends with a learned potential, and not DFT (123 atoms): 41 s on one shared H100.", "r²SCAN+rVV10 single point on a slab in our DFT code, with a search for lower electronic states, 2 runs (123 atoms): 292 to 334 s each on 32 vCPUs (AMD EPYC).", "optB88-vdW single point on a slab in our DFT code, with a search for lower electronic states, 2 runs (123 atoms): 203 to 270 s each on 32 vCPUs (AMD EPYC).", "RPBE single point on a slab in our DFT code, with a search for lower electronic states, 2 runs (123 atoms): 183 to 256 s each on 32 vCPUs (AMD EPYC).", "rev-vdW-DF2 force constants of an adsorbate by finite differences in our DFT code, 4 runs (123 atoms): 499 to 2,126 s each on 16 vCPUs (AMD EPYC, Intel Xeon).", "rev-vdW-DF2 single point on a slab in our DFT code, with a search for lower electronic states (123 atoms): 237 s on 32 vCPUs (AMD EPYC)."]}